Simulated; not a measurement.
{"formula": "Na6CoCl8", "space_group": "R-3m", "property": "effective masses", "method": {"name": "r²SCAN+U without spin–orbit coupling or phonons, as the bare bands' conductivity masses, averaged over each edge's carriers at 300 K", "program": "The DFT code and BoltzTraP2 26.3.1"}, "notes": ["A carrier's mass is the harmonic mean over directions.", "The distance to the next band is the least at one k-point, among the states within 0.1 eV of the edge.", "The masses are averaged over magnetic domains.", "The moments are held in their order, which a real crystal may have lost at 300 K. Another order, even of nearly the same energy, can halve or double a heavy mass.", "Values are capped at 50 mₑ. A heavier mass is only rough, and the interpolation's noise can make it far too light.", "These masses can depend strongly on the U, and with the same U two codes differed by a quarter in one of our tests. Real carriers in such a crystal may hop as small polarons, which are left out.", "The remaining notes are on the crystal's structure and ground state.", "In our tests on five chlorides and bromides, the gap in r²SCAN with a U was up to 1.5 eV too narrow.", "r²SCAN+U can choose the wrong magnetic order, or give one to a crystal that really has none.", "With a U, an order of the d orbitals can distort a crystal far more than it really does."], "caution": "Some of these results are doubtful; see the notes after them.", "values": {"electron_mass_mₑ": "over 50", "electron_masses_by_direction_mₑ": {"in the ab plane": "over 50", "along c": "over 50"}, "electron_density_of_states_mass_mₑ": 20, "effective_density_of_conduction_states_at_300_K_per_cm3": 2.2e+21, "distance_to_the_next_conduction_band_of_its_spin_eV": 0.6, "hole_mass_mₑ": 4.5, "hole_masses_by_direction_mₑ": {"in the ab plane": 4.5, "along c": 4.5}, "hole_density_of_states_mass_mₑ": 4.7, "effective_density_of_valence_states_at_300_K_per_cm3": 2.6e+20, "distance_to_the_next_valence_band_of_its_spin_eV": 0.03}, "structure": {"cell": {"a": 7.878, "c": 19.206}, "sites": [["Na", "9d", 0.5, 0, 0.5], ["Na", "9e", 0.5, 0, 0], ["Co", "3a", 0, 0, 0], ["Cl", "6c", 0, 0, 0.2499], ["Cl", "18h", 0.1497, 0.8503, 0.0745]], "relaxed_in": "r²SCAN+U (U = 2.3 eV on Co)", "starting_structure": "a calculated one, made by putting other elements into a structure from the Materials Project or the Crystallography Open Database and relaxing it with the learned potential PET-OMat"}, "ground_state": {"method": "r²SCAN+U", "program": "dft", "energy_above_hull_meV_per_atom": 2, "magnetic_order": "antiferromagnetic", "kind_of_order_is_decided_in_this_method": false}, "notes_on_the_results": {"notes": ["Electrons: 330 mₑ in the ab plane and 2200 along c, with a harmonic mean of 460. Their density-of-states mass, with all bands and valleys, is 19.7 mₑ. At the edge's own wavevector, the next band of its spin lies 0.66 eV higher. Among the states within 0.1 eV of the edge, that vertical distance falls to about 0.60 eV.", "The magnetic cell is twice as large as the crystal's primitive cell. That folds the bands, so the next band can be the same one, brought from another wavevector.", "The remaining notes are on the crystal's structure and ground state.", "The crystal's structure is within 0.1 Å of space group Fm-3m.", "The crystal's relaxation began in space group Fm-3m with 15 atoms in the primitive cell, and didn't keep that symmetry.", "The magnetic order is undecided, since the lowest states are too close to rank with confidence. The spins lie 7.9 Å or more apart and hardly couple, so they would be paramagnetic at all but the lowest temperatures."], "on_the_method": {"known_error": "We have no test on magnets or on bands as narrow as its electrons' and holes', whose masses depend strongly on the functional and the U, and whose real carriers often hop as small polarons."}}, "run_times": {"this_property": ["r²SCAN+U single point with band energies, 6 runs (30 atoms, 64 k-points, spin-polarised): from 33 s (bands at 1 k-point) to 5.3 min (bands at 320 k-points) on 16 vCPUs, summing to 12 min.", "BoltzTraP2, band interpolation and Boltzmann transport (30 atoms, 10 bands, 346 irreducible k-points): 5 s on 4 vCPUs (AMD EPYC).", "Together these used 3.2 vCPU-hours."]}}